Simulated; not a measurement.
{"formula": "HgTe", "space_group": "P3_221", "property": "point defect", "of": {"defect": "Ag on Hg's site"}, "method": {"name": "HSE06 supercell at one k-point, with the atoms held where r²SCAN+rVV10 left them after a search in PBEsol, and corrected for its size", "program": "VASP 6.6.1, with our DFT code for the band gap and the permittivities, and pydefect 0.10.1 for the correction", "known_error": "Only two deep acceptors' levels were checked, which were 0.06 and 0.13 eV deeper than measured."}, "notes": ["Charges from +1 to −3 were calculated, in a supercell of 54 atoms whose images lie 13.0 Å apart. There, at one mean-value k-point, away from Γ, VASP relaxed 13 defect structures with PBEsol, and then, with r²SCAN+rVV10, the best at each charge that the defect held. A relaxation stops, often at its first step in the second functional, once it is predicted to gain under 4 meV more in the first or 8 meV in the second, and that gain is counted. One that runs out of steps may have up to 50 meV left. The size correction (after Kumagai and Oba) uses a static permittivity of 28 to 42 by axis.", "Where Ag has a partly filled d or f shell, its levels are less sure, since its structures and spins are r²SCAN's, and a hybrid too can misplace such a shell.", "Only the nearest neighbours are listed, so longer bonds may be left out.", "The remaining notes are on the crystal's structure and ground state.", "Without spin–orbit coupling, a narrow gap in r²SCAN+rVV10 of a compound of Sb, Te, Hg or Tl can be too wide as well as too narrow."], "caution": "Some of these results are doubtful; see the notes after them.", "values": {"host_band_gap_eV": 0.95, "stable_charges": [0, -1], "transition_levels": [{"charges": "0/-1", "above_valence_band_eV": null, "below_conduction_band_eV": null}]}, "structure": {"cell": {"a": 4.558, "c": 10.284}, "sites": [["Hg", "3a", 0.3374, 0, "2/3"], ["Te", "3b", 0.4695, 0, "1/6"]], "relaxed_in": "r²SCAN+rVV10", "starting_structure": "a calculated one from the Materials Project"}, "ground_state": {"method": "r²SCAN+rVV10", "program": "our DFT code", "energy_above_hull_meV_per_atom": 9, "magnetic_order": "none"}, "notes_on_the_results": {"notes": ["VASP then ran HSE06 on two of the defect's structures and on the perfect cell, with the atoms held. Those are the states that were stable in r²SCAN or might become so, and the hybrid hasn't tested any other charge. The valence-band top is the perfect cell's highest level, moved by r²SCAN's step from its k-point to the true top, and the gap of 1.0 eV is HSE06's by our DFT code. These values leave out spin–orbit coupling, which narrows the ground state's gap by 0.04 eV.", "A carrier is widely spread in the hybrid. In so small a cell its exchange with itself and the size correction then make its level too deep, so that isn't settled. In our tests such acceptors came out 0.15 to 0.35 eV deeper than measured.", "As the Fermi level rises through the gap, the defect's charge goes from 0 to −1. (0/−1) isn't settled, and came out 0.03 eV above the valence-band top and 0.92 eV below the conduction-band bottom. No positive state was found to be stable in the gap.", "Counting from the valence-band top, the study from r²SCAN+rVV10's energies, in the same gap, has (0/−1) shallow, under 0.01 eV from the valence-band top by a hydrogen-like model.", "At a charge of −1, it has 4 Te at 2.70 to 3.00 Å, where Hg had 4 Te at 2.73 to 3.19 Å. At a charge of 0, with one unpaired electron and 47% of the atoms' spin on five Te and one Ag, it has 4 Te at 2.70 to 2.96 Å, where Hg had 4 Te at 2.73 to 3.19 Å.", "At a charge of 0 a carrier has a wide orbital, which in so small a cell gains up to 0.08 eV too much by exchange with itself, so it may be bound that much less.", "The remaining notes are on the crystal's structure and ground state.", "The crystal lies 9 meV per atom above another structure of this formula, a measured one (COD 1537778) in space group F-43m."]}, "run_times": {"this_property": ["Our DFT code, r²SCAN single point, 2 runs (6 atoms): 9 s (75 k-points) and 18 s (243 k-points) on 4 vCPUs (Intel Xeon Platinum 8488C).", "Our DFT code, r²SCAN single point with band energies, 3 runs (6 atoms, 144 k-points): from 12 s (bands at 18 k-points) to 29 s (bands at 113 k-points) on 4 vCPUs, summing to 59 s.", "Our DFT code, HSE06 single point with band energies (6 atoms, 108 k-points, bands at 4 k-points): 56 s on 16 vCPUs (AMD EPYC).", "Our DFT code, r²SCAN DFPT Γ-point phonons, permittivity and Born charges with their ground state (6 atoms, 144 k-points, 576-point k-mesh for the density and further k-points of its own for the field's response): 76 s on 16 vCPUs (AMD EPYC).", "pydefect, finite-size charge corrections, 13 runs: 1 to 3 s each on 4 vCPUs (AMD EPYC), summing to 30 s.", "Its runs, timed or not, include those on the perfect crystal, and the semilocal search for the defect's structures."]}}